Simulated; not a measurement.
{"series": "Wet etching of Zr(OH)₂F–OZr(OH)₃, with 3 further water molecules", "what_changes": "the etchant", "about": "These values are gathered from the members' own records, and the series may have further members that aren't given here. A pair of members is compared in the methods that have both. The methods disagree on it if two put it in opposite orders, each by more than any stated margin, and it's otherwise too close to tell if one is within that margin. Signs are counted likewise. A percentage is null where the mean size is within the margin. Agreement between methods doesn't show that they're right.", "quantities": [{"quantity": "the free-energy barrier at 25 °C, in kJ/mol, as the largest rise from the separate reactants, their complex or an intermediate", "methods_and_checks": ["Each cluster is a free molecule, whose name gives the bond that breaks after a dash, or as atoms 1 and 2 of its SMILES, and one step's rate isn't a film's etch rate. The functionals' values are def2-TZVPD single points by PySCF 2.15.1, in SMD water unless another continuum is named, on B3LYP-D4's structures, which a learned potential proposed, and with B3LYP-D4's vibrations. Any CCSD(T) is Psi4 1.11's DLPNO, with MP2's correction to the basis limit and ωB97M-V's solvation. The separate reactants are the cluster alone, and the etchant with its waters, each at 1 mol/L but for water, which is pure. Every method's barrier is along the path whose top is the lowest found by ωB97M-V, though it may start from a minimum beside that path, and every method's highest free energy is on that same path, which needn't be the lowest by the other methods. These calculations missed their check against measurements. ωB97M-V's barriers are 13 kJ/mol (17%) off on average for molecules in water, and order 49 of 53 clearly different pairs rightly, but its differences are about as far off as the measured ones are large. Against films' etch rates it's 27 kJ/mol (30%) off for Si, Ge and their compounds, and 44 (54%) too low for metals' oxides. It orders only 24 of 35 clear pairs of films rightly, and wrongly makes nitride faster than silica in dilute HF, and Ge slower than Si in H₂O₂.", "A metal starts with at most four neighbours here, fewer than it has in many solids, and so may react far more easily than its film. Its levels include its uptake of water, which is taken to be fast, so they aren't like for like with a nonmetal's. It can take up only the case's own few waters, which it shares with any second metal, so it may still have too few.", {"for": ["OH⁻", "H₃O⁺ (hydrolysis)"], "about": "Water's own path also runs in such a bath, so a barrier above water's doesn't mean that this etchant slows the step."}, {"for": ["HF with H₃O⁺", "HCl"], "about": "The etchant's parts start together, and the cost of bringing them together from a dilute bath is left out."}], "members": [{"member": "water", "note": "Hydrolysis.", "ωB97M-V": 56.9, "PBE0-D3(BJ)": 45.9, "r²SCAN-D4": 48.3, "LC-ωPBE-D3(BJ)": 54.6, "ωB97M-V in C-PCM": 71.3}, {"member": "OH⁻", "note": "Hydrolysis.", "ωB97M-V": 51.5, "PBE0-D3(BJ)": 45.3, "r²SCAN-D4": 46.3, "LC-ωPBE-D3(BJ)": 51.9, "ωB97M-V in C-PCM": 58.8}, {"member": "H₃O⁺ (hydrolysis)", "note": "Hydrolysis.", "ωB97M-V": 61.0, "PBE0-D3(BJ)": 51.1, "r²SCAN-D4": 54.1, "LC-ωPBE-D3(BJ)": 58.7, "ωB97M-V in C-PCM": 68.2}, {"member": "HF", "note": "Binding first.", "ωB97M-V": 59.6, "PBE0-D3(BJ)": 43.2, "r²SCAN-D4": 44.5, "LC-ωPBE-D3(BJ)": 50.9, "ωB97M-V in C-PCM": 64.1}, {"member": "F⁻", "note": "Binding first.", "ωB97M-V": 56.5, "PBE0-D3(BJ)": 50.8, "r²SCAN-D4": 52.8, "LC-ωPBE-D3(BJ)": 57.5, "ωB97M-V in C-PCM": 68.3}, {"member": "HF₂⁻", "note": "Binding first.", "ωB97M-V": 57.3, "PBE0-D3(BJ)": 51.3, "r²SCAN-D4": 52.7, "LC-ωPBE-D3(BJ)": 59.6, "ωB97M-V in C-PCM": 70.4}, {"member": "HF with H₃O⁺", "note": "Binding first. Its zero leaves out the coming together of HF and H₃O⁺ from a dilute bath, whose free energy is +21 kJ/mol by ωB97M-V at 1 mol/L, from three waters round each.", "ωB97M-V": 52.6, "PBE0-D3(BJ)": 52.3, "r²SCAN-D4": 47.2, "LC-ωPBE-D3(BJ)": 53.3, "ωB97M-V in C-PCM": 48.0}, {"member": "H₃PO₄", "note": "Binding first.", "ωB97M-V": 49.5, "PBE0-D3(BJ)": 44.6, "r²SCAN-D4": 43.3, "LC-ωPBE-D3(BJ)": 47.6, "ωB97M-V in C-PCM": 65.7}, {"member": "HCl", "note": "Binding first. Its zero leaves out the coming together of Cl⁻ and H₃O⁺ from a dilute bath, whose free energy is +22 kJ/mol by ωB97M-V at 1 mol/L, from three waters round each.", "ωB97M-V": 54.4, "PBE0-D3(BJ)": 48.6, "r²SCAN-D4": 53.2, "LC-ωPBE-D3(BJ)": 52.8, "ωB97M-V in C-PCM": 66.6}, {"member": "H₂O₂, keeping its O–O bond", "note": "Binding first.", "ωB97M-V": 57.2, "PBE0-D3(BJ)": 46.6, "r²SCAN-D4": 47.8, "LC-ωPBE-D3(BJ)": 55.8, "ωB97M-V in C-PCM": 61.6}], "agreement": {"margin": 4.0, "all methods": {"on_each_member's_sign": {"agree": 10, "disagree": 0}, "on_each_pair's_order": {"agree": 4, "disagree": 9, "too_close_to_tell": 32}}, "PBE0-D3(BJ) against ωB97M-V": {"on_each_member's_sign": {"agree": 10, "disagree": 0}, "on_each_pair's_order": {"agree": 7, "disagree": 4, "too_close_to_tell": 34}, "mean_difference": -7.68, "mean_absolute_difference_as_percent_of_the_mean_size": 13.8, "mean_absolute_difference_in_changes_between_members_as_percent_of_their_mean_size": 116.7}, "r²SCAN-D4 against ωB97M-V": {"on_each_member's_sign": {"agree": 10, "disagree": 0}, "on_each_pair's_order": {"agree": 12, "disagree": 1, "too_close_to_tell": 32}, "mean_difference": -6.63, "mean_absolute_difference_as_percent_of_the_mean_size": 11.9, "mean_absolute_difference_in_changes_between_members_as_percent_of_their_mean_size": 99.2}, "LC-ωPBE-D3(BJ) against ωB97M-V": {"on_each_member's_sign": {"agree": 10, "disagree": 0}, "on_each_pair's_order": {"agree": 13, "disagree": 0, "too_close_to_tell": 32}, "mean_difference": -1.38, "mean_absolute_difference_as_percent_of_the_mean_size": 4.1, "mean_absolute_difference_in_changes_between_members_as_percent_of_their_mean_size": 74.9}, "ωB97M-V in C-PCM against ωB97M-V": {"on_each_member's_sign": {"agree": 10, "disagree": 0}, "on_each_pair's_order": {"agree": 12, "disagree": 1, "too_close_to_tell": 32}, "mean_difference": 8.65, "mean_absolute_difference_as_percent_of_the_mean_size": 17.2, "mean_absolute_difference_in_changes_between_members_as_percent_of_their_mean_size": 166.1}}}, {"quantity": "the path's highest free energy above the separate reactants at 25 °C, in kJ/mol", "methods_and_checks": ["Each cluster is a free molecule, whose name gives the bond that breaks after a dash, or as atoms 1 and 2 of its SMILES, and one step's rate isn't a film's etch rate. The functionals' values are def2-TZVPD single points by PySCF 2.15.1, in SMD water unless another continuum is named, on B3LYP-D4's structures, which a learned potential proposed, and with B3LYP-D4's vibrations. Any CCSD(T) is Psi4 1.11's DLPNO, with MP2's correction to the basis limit and ωB97M-V's solvation. The separate reactants are the cluster alone, and the etchant with its waters, each at 1 mol/L but for water, which is pure. Every method's barrier is along the path whose top is the lowest found by ωB97M-V, though it may start from a minimum beside that path, and every method's highest free energy is on that same path, which needn't be the lowest by the other methods. These calculations missed their check against measurements. ωB97M-V's barriers are 13 kJ/mol (17%) off on average for molecules in water, and order 49 of 53 clearly different pairs rightly, but its differences are about as far off as the measured ones are large. Against films' etch rates it's 27 kJ/mol (30%) off for Si, Ge and their compounds, and 44 (54%) too low for metals' oxides. It orders only 24 of 35 clear pairs of films rightly, and wrongly makes nitride faster than silica in dilute HF, and Ge slower than Si in H₂O₂.", "A metal starts with at most four neighbours here, fewer than it has in many solids, and so may react far more easily than its film. Its levels include its uptake of water, which is taken to be fast, so they aren't like for like with a nonmetal's. It can take up only the case's own few waters, which it shares with any second metal, so it may still have too few.", {"for": ["OH⁻", "H₃O⁺ (hydrolysis)"], "about": "Water's own path also runs in such a bath, so a barrier above water's doesn't mean that this etchant slows the step."}, {"for": ["HF with H₃O⁺", "HCl"], "about": "The etchant's parts start together, and the cost of bringing them together from a dilute bath is left out."}], "members": [{"member": "water", "ωB97M-V": -36.9, "PBE0-D3(BJ)": -16.5, "r²SCAN-D4": -36.2, "LC-ωPBE-D3(BJ)": -34.7, "ωB97M-V in C-PCM": -74.6}, {"member": "OH⁻", "ωB97M-V": -81.6, "PBE0-D3(BJ)": -52.1, "r²SCAN-D4": -74.0, "LC-ωPBE-D3(BJ)": -71.4, "ωB97M-V in C-PCM": -137.3}, {"member": "H₃O⁺ (hydrolysis)", "ωB97M-V": -57.0, "PBE0-D3(BJ)": -34.3, "r²SCAN-D4": -49.6, "LC-ωPBE-D3(BJ)": -52.5, "ωB97M-V in C-PCM": -90.1}, {"member": "HF", "ωB97M-V": -58.3, "PBE0-D3(BJ)": -36.8, "r²SCAN-D4": -57.2, "LC-ωPBE-D3(BJ)": -54.1, "ωB97M-V in C-PCM": -91.9}, {"member": "F⁻", "ωB97M-V": -45.3, "PBE0-D3(BJ)": -22.9, "r²SCAN-D4": -44.8, "LC-ωPBE-D3(BJ)": -39.3, "ωB97M-V in C-PCM": -95.3}, {"member": "HF₂⁻", "ωB97M-V": -41.7, "PBE0-D3(BJ)": -20.1, "r²SCAN-D4": -46.5, "LC-ωPBE-D3(BJ)": -35.1, "ωB97M-V in C-PCM": -80.0}, {"member": "HF with H₃O⁺", "ωB97M-V": -107.6, "PBE0-D3(BJ)": -63.7, "r²SCAN-D4": -90.5, "LC-ωPBE-D3(BJ)": -92.5, "ωB97M-V in C-PCM": -152.9}, {"member": "H₃PO₄", "ωB97M-V": -89.7, "PBE0-D3(BJ)": -70.4, "r²SCAN-D4": -88.2, "LC-ωPBE-D3(BJ)": -89.4, "ωB97M-V in C-PCM": -113.1}, {"member": "HCl", "ωB97M-V": -74.1, "PBE0-D3(BJ)": -46.5, "r²SCAN-D4": -60.5, "LC-ωPBE-D3(BJ)": -70.1, "ωB97M-V in C-PCM": -117.7}, {"member": "H₂O₂, keeping its O–O bond", "ωB97M-V": -56.2, "PBE0-D3(BJ)": -35.6, "r²SCAN-D4": -59.0, "LC-ωPBE-D3(BJ)": -49.1, "ωB97M-V in C-PCM": -91.1}], "agreement": {"margin": 4.0, "all methods": {"on_each_member's_sign": {"agree": 10, "disagree": 0}, "on_each_pair's_order": {"agree": 30, "disagree": 5, "too_close_to_tell": 10}}, "PBE0-D3(BJ) against ωB97M-V": {"on_each_member's_sign": {"agree": 10, "disagree": 0}, "on_each_pair's_order": {"agree": 39, "disagree": 1, "too_close_to_tell": 5}, "mean_difference": 24.9, "mean_absolute_difference_as_percent_of_the_mean_size": 38.5, "mean_absolute_difference_in_changes_between_members_as_percent_of_their_mean_size": 26.8}, "r²SCAN-D4 against ωB97M-V": {"on_each_member's_sign": {"agree": 10, "disagree": 0}, "on_each_pair's_order": {"agree": 37, "disagree": 0, "too_close_to_tell": 8}, "mean_difference": 4.19, "mean_absolute_difference_as_percent_of_the_mean_size": 8.8, "mean_absolute_difference_in_changes_between_members_as_percent_of_their_mean_size": 30.4}, "LC-ωPBE-D3(BJ) against ωB97M-V": {"on_each_member's_sign": {"agree": 10, "disagree": 0}, "on_each_pair's_order": {"agree": 38, "disagree": 0, "too_close_to_tell": 7}, "mean_difference": 6.02, "mean_absolute_difference_as_percent_of_the_mean_size": 9.3, "mean_absolute_difference_in_changes_between_members_as_percent_of_their_mean_size": 17.7}, "ωB97M-V in C-PCM against ωB97M-V": {"on_each_member's_sign": {"agree": 10, "disagree": 0}, "on_each_pair's_order": {"agree": 36, "disagree": 4, "too_close_to_tell": 5}, "mean_difference": -39.6, "mean_absolute_difference_as_percent_of_the_mean_size": 61.0, "mean_absolute_difference_in_changes_between_members_as_percent_of_their_mean_size": 40.9}}}, {"quantity": "the free energy of the whole reaction with the neutral reagent, between separate molecules with no explicit water at 25 °C, in kJ/mol", "methods_and_checks": ["Each cluster is a free molecule, whose name gives the bond that breaks after a dash, or as atoms 1 and 2 of its SMILES, and one step's rate isn't a film's etch rate. The functionals' values are def2-TZVPD single points by PySCF 2.15.1, in SMD water unless another continuum is named, on B3LYP-D4's structures, which a learned potential proposed, and with B3LYP-D4's vibrations. Any CCSD(T) is Psi4 1.11's DLPNO, with MP2's correction to the basis limit and ωB97M-V's solvation. The separate reactants are the cluster alone, and the etchant with its waters, each at 1 mol/L but for water, which is pure.", "Against eight measured equilibria, ωB97M-V's net reactions are 28 kJ/mol (109%) too favourable for the four in which HF replaces a borate's OH, and 6 (47%) off on average for the rest.", {"for": ["HF"], "about": "Against the NBS tables (Wagman et al., J. Phys. Chem. Ref. Data 11, Suppl. 2, 1982), ωB97M-V in SMD hydrates a lone HF 14 kJ/mol (43%) too weakly, and a water 4 kJ/mol (16%) too strongly, which by itself makes the side with HF too high."}], "members": [{"member": "water", "ωB97M-V": 5.2, "PBE0-D3(BJ)": 8.4, "r²SCAN-D4": 8.3, "LC-ωPBE-D3(BJ)": 5.6, "CCSD(T)": 15.4, "ωB97M-V in C-PCM": 0.3}, {"member": "HF", "ωB97M-V": -47.7, "PBE0-D3(BJ)": -43.3, "r²SCAN-D4": -46.4, "LC-ωPBE-D3(BJ)": -50.5, "CCSD(T)": -36.4, "ωB97M-V in C-PCM": -47.3}, {"member": "H₃PO₄", "ωB97M-V": -12.9, "PBE0-D3(BJ)": -11.9, "r²SCAN-D4": -9.2, "LC-ωPBE-D3(BJ)": -16.3, "CCSD(T)": -6.8, "ωB97M-V in C-PCM": -1.6}, {"member": "HCl", "ωB97M-V": -28.5, "PBE0-D3(BJ)": -29.8, "r²SCAN-D4": -27.7, "LC-ωPBE-D3(BJ)": -26.6, "CCSD(T)": -22.6, "ωB97M-V in C-PCM": -31.7}, {"member": "H₂O₂, keeping its O–O bond", "ωB97M-V": 5.1, "PBE0-D3(BJ)": 9.3, "r²SCAN-D4": 1.4, "LC-ωPBE-D3(BJ)": 8.7, "CCSD(T)": 9.0, "ωB97M-V in C-PCM": 0.1}], "agreement": {"margin": 4.0, "all methods": {"on_each_member's_sign": {"agree": 2, "disagree": 0, "too_close_to_tell": 3}, "on_each_pair's_order": {"agree": 7, "disagree": 0, "too_close_to_tell": 3}}, "PBE0-D3(BJ) against ωB97M-V": {"on_each_member's_sign": {"agree": 5, "disagree": 0}, "on_each_pair's_order": {"agree": 9, "disagree": 0, "too_close_to_tell": 1}, "mean_difference": 2.3, "mean_absolute_difference_as_percent_of_the_mean_size": 14.2, "mean_absolute_difference_in_changes_between_members_as_percent_of_their_mean_size": 10.5}, "r²SCAN-D4 against ωB97M-V": {"on_each_member's_sign": {"agree": 4, "disagree": 0, "too_close_to_tell": 1}, "on_each_pair's_order": {"agree": 9, "disagree": 0, "too_close_to_tell": 1}, "mean_difference": 1.04, "mean_absolute_difference_as_percent_of_the_mean_size": 12.7, "mean_absolute_difference_in_changes_between_members_as_percent_of_their_mean_size": 12.3}, "LC-ωPBE-D3(BJ) against ωB97M-V": {"on_each_member's_sign": {"agree": 5, "disagree": 0}, "on_each_pair's_order": {"agree": 9, "disagree": 0, "too_close_to_tell": 1}, "mean_difference": -0.06, "mean_absolute_difference_as_percent_of_the_mean_size": 12.2, "mean_absolute_difference_in_changes_between_members_as_percent_of_their_mean_size": 13.4}, "CCSD(T) against ωB97M-V": {"on_each_member's_sign": {"agree": 5, "disagree": 0}, "on_each_pair's_order": {"agree": 9, "disagree": 0, "too_close_to_tell": 1}, "mean_difference": 7.48, "mean_absolute_difference_as_percent_of_the_mean_size": 37.6, "mean_absolute_difference_in_changes_between_members_as_percent_of_their_mean_size": 13.7}, "ωB97M-V in C-PCM against ωB97M-V": {"on_each_member's_sign": {"agree": 2, "disagree": 0, "too_close_to_tell": 3}, "on_each_pair's_order": {"agree": 7, "disagree": 0, "too_close_to_tell": 3}, "mean_difference": -0.28, "mean_absolute_difference_as_percent_of_the_mean_size": 24.9, "mean_absolute_difference_in_changes_between_members_as_percent_of_their_mean_size": 27.2}}}]}